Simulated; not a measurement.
{"formula": "ScAl3", "space_group": "Pm-3m", "property": "relaxed structure and ground state", "method": {"name": "BEEF-vdW", "program": "VASP 6.6.1", "in_general": "The crystal is relaxed with density functional theory in VASP, a plane-wave PAW code, using BEEF-vdW, a nonlocal van der Waals functional that was trained on molecules, solids and surfaces, with spin. DFT starts from a learned potential's guess (PET-MAD or PET-OMat) where that lies near the starting structure, and from the starting structure too where the guess goes far. A few collinear magnetic orders are tried wherever a moment survives, and the relaxation keeps the starting symmetry unless such an order lowers it. All this is at 0 K, for perfectly ordered crystals, without zero-point energy, spin–orbit coupling or a Hubbard U. VASP gives the energies, forces and stresses, and our own optimiser moves the atoms and the cell, with the stress corrected for the finite cutoff."}, "structure": {"cell": {"a": 4.095}, "sites": [["Sc", "1a", 0, 0, 0], ["Al", "3c", 0, 0.5, 0.5]], "relaxed_in": "BEEF-vdW", "starting_structure": "a calculated one from the Materials Project", "before_relaxation": {"space_group": "Pm-3m", "cell": {"a": 4.088}, "sites": [["Sc", "1a", 0, 0, 0], ["Al", "3c", 0, 0.5, 0.5]]}}, "values": {"volume_Å3_per_atom": 17.17, "density_g_per_cm3": 3.04, "formation_energy_eV_per_atom": -0.461, "band_gap_eV": 0.0, "magnetic_order": "none"}, "notes_on_the_results": {"notes": ["Relaxed ScAl₃: space group Pm-3m, 4 atoms in the primitive cell, 17.17 Å³ per atom, 3.04 g/cm³", "Neighbours: Sc has 12 Al at 2.90 Å [cuboctahedron]. Al has 4 Sc at 2.90 Å and 8 Al at 2.90 Å [cuboctahedron].", "Formation energy: −0.461 eV per atom, from hcp Sc (space group P6_3/mmc, ferromagnetic in BEEF-vdW, unlike the real metal) and fcc Al (space group Fm-3m).", "Magnetism: no moments survive from a start with parallel spins.", "Band gap (BEEF-vdW): none, so it is a metal. The density of states at the Fermi level, averaged over about 0.1 eV, is 0.34 per eV per atom."]}, "run_times": {"this_calculation": ["VASP, BEEF-vdW single point (4 atoms, 54 k-points, spin-polarised, light settings): 15 s on 16 vCPUs (Intel Xeon).", "The learned potential PET-OMat, finite-difference Hessian to precondition DFT's relaxation, 2 runs (4 atoms): 11 to 13 s each on 4 vCPUs (AMD EPYC).", "VASP, BEEF-vdW relaxation, 2 runs (4 atoms): 30 s (1,458 k-points, 3 steps) and 37 s (256 k-points, 4 steps) on 16 vCPUs.", "VASP, BEEF-vdW single point with band energies (4 atoms, 686 k-points, bands at 78 k-points): 73 s on 16 vCPUs (AMD EPYC).", "Together these used 43 vCPU-minutes."]}}